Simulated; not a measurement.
{"formula": "Sr3(PO4)2", "space_group": "R-3m", "property": "surface energy and band edges", "of": {"face": "(0 1 -1 5)", "termination": "O, with 2 O at 0.09 Å beneath it as cut"}, "method": {"name": "r²SCAN on a slab, with HSE06 for the band edges that are marked so", "program": "dft", "known_error": "In our tests on ten faces, ionisation energies were on average 0.4 eV off in HSE06 and 0.8 in r²SCAN, and up to 1.1 and 1.7 too low (MgO), and seven faces' affinities 0.3 and 0.4 eV off on average, and up to 0.9 and 1.2; the surface energy is untested."}, "notes": ["The band edges are the crystal's own, and leave out the face's states in the gap.", "The cut breaks 25.4 Sr–O (2.44 to 3.11 Å) bonds per nm², for the two new faces together.", "The slab is bare and stoichiometric. A learned potential (PET-OMat) chose its cut and starting positions, from which r²SCAN relaxed it, with its middle held. A reconstruction may have been missed.", "The remaining notes are on the crystal's structure and ground state.", "The gap in r²SCAN is typically 20 to 30% too narrow, by our tests."], "caution": "Some of these results are doubtful; see the notes after them.", "structure": {"cell": {"a": 5.391, "c": 19.821}, "sites": [["Sr", "3a", 0, 0, 0], ["Sr", "6c", 0, 0, 0.2066], ["P", "6c", 0, 0, 0.4067], ["O", "6c", 0, 0, 0.3294], ["O", "18h", 0.156, 0.844, 0.5668]], "relaxed_in": "r²SCAN", "starting_structure": "a measured one from the Crystallography Open Database", "slab": {"atoms": 78, "thickness_A": 18.1, "surface_cell": {"a": 5.39, "b": 10.56, "gamma": 75.2}}}, "values": {"surface_energy_J_per_m2": 0.79, "ionisation_energy_eV": 7.05, "electron_affinity_eV": 0.6, "ionisation_energy_hse06_eV": 7.87, "electron_affinity_hse06_eV": 0.43, "gap_at_face_eV": 5.15, "filled_surface_states_above_valence_top_eV": 0.32, "empty_surface_states_below_conduction_bottom_eV": 0.98, "tensile_surface_stress_averaged_over_directions_N_per_m": 1.0, "outer_atoms_move_out_from_slab_middle_A": {"O": 0.13}}, "ground_state": {"method": "r²SCAN", "program": "dft", "energy_above_hull_meV_per_atom": 0, "magnetic_order": "none"}, "notes_on_the_results": {"notes": ["The gap is wider than any in our tests, so the band edges may be off by more than in those."]}, "run_times": {"this_property": ["The learned potential PET-OMat, first guess at the structure, which DFT may not use (13 atoms): 10 s on 4 vCPUs (AMD EPYC).", "The learned potential PET-OMat, screening and relaxations of candidate slabs, 3 runs (at most 128 atoms): from 2.5 min (1 face) to 8.3 min (13 faces) on 16 vCPUs, summing to 14 min.", "r²SCAN relaxation in a fixed cell (26 atoms, 9 k-points, cell with vacuum, 6 steps): 21 s on 4 vCPUs (AMD EPYC).", "r²SCAN relaxation in a fixed cell, 5 runs (cell with vacuum): from 14 s (39 atoms, 9 k-points, 4 steps) to 65 s (130 atoms, 6 k-points, 6 steps) on 16 vCPUs (AMD EPYC), summing to 3.4 min.", "r²SCAN single point, 6 runs: from 7 s (13 atoms, 4×4×4 k-mesh) to 20 s (39 atoms, 16 k-points, cell with vacuum) on 4 vCPUs (AMD EPYC), summing to 84 s.", "r²SCAN single point, 6 runs (cell with vacuum): from 14 s (52 atoms, 6 k-points) to 49 s (130 atoms, 6 k-points) on 16 vCPUs (AMD EPYC), summing to 2.8 min.", "r²SCAN single point with band energies, 3 runs (cell with vacuum): from 15 s (39 atoms, 16 k-points, bands at 12 k-points) to 2.3 min (130 atoms, 6 k-points, bands at 17 k-points) on 16 vCPUs (AMD EPYC), summing to 3.7 min.", "r²SCAN single point with band energies, 2 runs (13 atoms, bands at 1 k-point): 6 s (36 k-points) and 7 s (50 k-points) on 4 vCPUs (AMD EPYC).", "HSE06 single point with band energies (13 atoms, 36 k-points, bands at 3 k-points): 14 s on 16 vCPUs (AMD EPYC).", "HSE06 single point, 3 runs (cell with vacuum): from 81 s (26 atoms, 9 k-points) to 2.3 h (78 atoms, 4 k-points) on 16 vCPUs (AMD EPYC), summing to 2.5 h.", "Together these used 47 vCPU-hours.", "These runs were for 3 cuts of its faces together."]}}